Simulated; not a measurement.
{"formula": "Ba2LaTeO6", "space_group": "C2/m", "property": "relaxed structure and formation energy", "method": {"name": "r²SCAN", "program": "dft", "known_error": "On oxides and halides in our tests, it missed measured formation enthalpies by 0.07 eV per atom and volumes by 1% on average. Its competing phases and elements may have used any of our builds. Put on one zero, their energies agreed within 0.13 meV per atom in nine of ten, but about one magnetic run in fifty ended in another state."}, "notes": ["A learned potential took the relaxation's first steps, and DFT finished it. No distortion of lower symmetry was looked for, except any that an order of spins or orbitals brings, so the crystal may be unstable against one.", "The values with spin–orbit coupling rest on a further run, with no atom moved and the spins started along c. All the others leave it out.", "The hull is built from a list of measured and predicted phases of these elements, in the same method. Most of those were relaxed by a learned potential and then loosely by DFT, which in a few left the potential's cell as it was.", "The states at the Fermi level are averaged over about 0.1 eV.", "A label such as O1 counts that element's sites, in the structure's order.", "The formation energy is relative to bcc Ba, double hcp La, trigonal Te and O₂ molecules.", "Our list of phases has no other structure of this formula, so none was compared.", "Without a U, r²SCAN can turn an insulating oxide or halide with moments into a metal.", "r²SCAN can give a metal moments that are too large, or that the real one lacks, and can choose the wrong order."], "caution": "Some of these results are doubtful; see the notes after them.", "structure": {"cell": {"a": 10.652, "b": 6.162, "c": 6.232, "beta": 125.16}, "sites": [["Ba", "4i", 0.2478, 0, 0.7404], ["La", "2a", 0, 0, 0], ["Te", "2d", 0, 0.5, 0.5], ["O", "4i", 0.2687, 0, 0.1954], ["O", "8j", 0.0405, 0.2645, 0.31]], "relaxed_in": "r²SCAN", "before_relaxation": {"source": "a calculated one from the Alexandria database", "space_group": "C2/m", "cell": {"a": 10.743, "b": 6.215, "c": 6.274, "beta": 125.14}, "sites": [["Ba", "4i", 0.2479, 0, 0.7403], ["La", "2a", 0, 0, 0], ["Te", "2d", 0, 0.5, 0.5], ["O", "4i", 0.2672, 0, 0.1971], ["O", "8j", 0.0387, 0.2635, 0.3065]]}}, "values": {"formation_energy_eV_per_atom": -2.574, "energy_above_hull_meV_per_atom": 136, "cohesive_energy_eV_per_atom": 5.31, "band_gap_eV": 0.0, "states_at_fermi_level_per_eV_per_atom": 0.26, "unenhanced_sommerfeld_coefficient_mJ_per_K2_per_mol_of_atoms": 0.61, "density_g_per_cm3": 6.33, "volume_Å3_per_atom": 16.72, "magnetic_order": "ferromagnetic", "kind_of_order_is_decided_in_this_method": false, "net_moment_μB_per_formula_unit": 0.54, "formation_energy_with_spin_orbit_eV_per_atom": -2.567, "band_gap_with_spin_orbit_eV": 0.0, "states_at_fermi_level_with_spin_orbit_per_eV_per_atom": 0.26, "dimensions_of_bonding": 3, "is_polar": false, "nearest_neighbours_Å": {"Te–O": 2.07, "La–O": 2.37, "Ba–O": 2.71}, "neighbours": {"Ba": "11 O at 2.71 to 3.42 Å [1 more O at 3.53 Å]", "La": "6 O (4 at 2.37 and 2 at 2.38 Å) [LaO₆ octahedron, angles 87 to 93°]", "Te": "6 O at 2.07 Å [TeO₆ octahedron]", "O1": "1 Te at 2.07 Å, 1 La at 2.38 Å and 3 Ba (1 at 2.71 and 2 at 3.12 Å)", "O2": "1 Te at 2.07 Å, 1 La at 2.37 Å and 4 Ba (2 at 2.81 to 2.85 and 2 at 3.33 to 3.42 Å)"}, "shortest_distances_of_other_pairs_Å": {"Ba–Te": 3.75, "Ba–La": 3.77}, "lowest_mixture_of_other_formulas": [{"formula": "Ba3TeO6", "space_group": "P-1", "share_of_atoms": 0.5, "formation_energy_eV_per_atom": -2.497, "structure_is_by_analogy": true}, {"formula": "BaLa2TeO7", "space_group": "P2_1/c", "share_of_atoms": 0.412, "formation_energy_eV_per_atom": -2.857, "structure_is_by_analogy": true}, {"formula": "La2O3", "space_group": "P-3m1", "share_of_atoms": 0.062, "formation_energy_eV_per_atom": -3.683, "structure_is_from": "the Materials Project"}, {"formula": "BaTe", "space_group": "Fm-3m", "share_of_atoms": 0.025, "formation_energy_eV_per_atom": -2.121, "structure_is_from": "the Materials Project"}], "energy_above_that_mixture_meV_per_atom": 136}, "notes_on_the_results": {"notes": ["Through its 11 O, Ba shares faces with 4 Ba, 3 La and 3 Te, edges with 2 Ba, 1 La and 1 Te, and corners with 10 Ba. Through its 6 O, La shares faces with 6 Ba, edges with 2 Ba, and corners with 6 Te. Through its 6 O, Te shares faces with 6 Ba, edges with 2 Ba, and corners with 6 La.", "The magnetic order is undecided, since no order with opposed spins was tried.", "Its electrons could fill whole bands, but these overlap the next by at least 0.90 eV.", "By the formula's charges, its Te has a partly filled s shell, so in the real crystal those ions may split into two valences, and have no moments. In our tests the lowest forms of BaBiO₃, SrBiO₃ and BiO₂ had two Bi sites and no moments."]}, "run_times": {"relaxation_and_ground_state": ["The learned potential PET-MAD, first guess at the structure, which DFT may not use (10 atoms): 13 s on 4 vCPUs (AMD EPYC).", "r²SCAN single point, 2 runs (10 atoms): 12 s (189 k-points, light settings) and 40 s (60 k-points, spin-polarised) on 4 vCPUs (Intel Xeon).", "r²SCAN single point, 4 runs (10 atoms): from 4 s (189 k-points, spin-polarised, light settings) to 17 s (8×8×8 k-mesh, spin-polarised) on 16 vCPUs, summing to 40 s.", "r²SCAN relaxation (10 atoms, 6×6×6 k-mesh, spin-polarised, 5 steps): 17 s on 16 vCPUs (AMD EPYC).", "r²SCAN single point with band energies (10 atoms, 8×8×8 k-mesh, bands at 400 k-points, spin-polarised): 23 s on 16 vCPUs (AMD EPYC).", "r²SCAN single point with density of states (10 atoms, 5×5×5 k-mesh, 10×10×10 k-mesh for the density of states, spin-polarised): 8 s on 16 vCPUs (AMD EPYC).", "r²SCAN+SOC single point with density of states (10 atoms, 5×5×5 k-mesh, 10×10×10 k-mesh for the density of states): 38 s on 16 vCPUs (AMD EPYC).", "Together these used 38 vCPU-minutes."]}}